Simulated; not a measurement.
{"material": "amorphous SiO₂/largely crystalline HfO₂ with an oxide layer of 75% Lu and 25% Ge", "family": "dipole layers between amorphous silica and largely crystalline hafnia", "design": {"dopant": "Ge", "codopant": "Lu", "share": 75}, "added_cations_1e14_per_cm2": {"Ge": 1.81, "Lu": 5.44}, "method": "Learned potentials made this structure. NEP89 quenched the two films, and PET-MAD relaxed them, and then, with every mass set to 25 u, melted the middle of the stack at 5000 K, held it at 3200 K for 4.5 ps, cooled it to 1400 K in 9 ps and then to 100 K, and relaxed it. r²SCAN at 500 eV (PAW, Γ point, dipole correction) then relaxed it for up to 12 steps, towards 0.12 eV/Å. Atoms tagged 0 stayed where the potentials put them, and those tagged 2 moved as one body. The undoped stacks' and crystalline oxides' values were calculated beforehand in the DFT code, with the same PAW files. A threshold shift is the vacuum step of a blank, which is the same stack with a layer of HfO₂, less this stack's.", "check_against_measurements": "This method missed its check: for six elements, differences between mean shifts were 0.32 V off, where 0.25 was allowed and predicting no change gives 0.44. That supports a large change's direction, and not its size. The other quantities are unchecked. No measured shift was compared for Ge. No measured shift was compared for Lu.", "limits": "There is no silicon channel, gate metal or fixed charge, and the layer was put at the interface by hand. The potentials have no explicit long-range electrostatics. PET-MAD's energies favour large dipoles more than r²SCAN's do, so it probably exaggerates differences between layers. The slab's free faces can set its gap. The melt's height is fixed by an assumed volume for each oxide, which the added thickness mostly repeats.", "note": "This is one small glass. Its step scatters from glass to glass by 0.6 to 1.2 V, depending on the layer, so only the mean of many is a prediction. A state's shares are as the DFT code divides it among the atoms, and another division would give other shares.", "zero_of_the_shifts": "The blank only adds HfO₂ to HfO₂, which should shift nothing, yet its vacuum step lies 0.26 ± 0.05 V from that of the stack with no layer, for an unknown cause. So the zero of these shifts is unsure by about that much, and those from the blank were mostly more negative than the measured ones. This layer's mean shift is negative from the blank and positive from the stack with no layer, so the calculation doesn't show which way it moves a threshold.", "threshold_shift_of_all_cells_V": {"mean": -0.256, "standard_error": 0.082, "cells": 127, "mean_from_the_stack_with_no_layer": 0.015}, "r2SCAN": {"vacuum_step_hafnia_less_silica_eV": -0.343, "slab_gap_eV": 3.789, "highest_filled_state_shares": {"Si": 0.0, "O": 0.93, "Hf": 0.07, "Ge": 0.0, "Lu": 0.0}, "lowest_empty_state_shares": {"Si": 0.07, "O": 0.57, "Hf": 0.15, "Ge": 0.16, "Lu": 0.05}, "threshold_shift_V": -1.262, "largest_force_left_eV_per_angstrom": 0.065, "dopants": {"Ge": {"effective_coordination_number": 4.06, "oxygen_bond_angstrom": 1.789, "share_of_its_oxygens_on_Si": 0.25, "share_of_its_oxygens_on_Hf": 0.62}, "Lu": {"effective_coordination_number": 5.0, "oxygen_bond_angstrom": 2.198, "share_of_its_oxygens_on_Si": 0.44, "share_of_its_oxygens_on_Hf": 0.6}}, "Si_O_Si_bridges": 40, "oxygens_on_one_Si": 16, "O_O_bonds": 0}, "structure_from_the_learned_potentials": {"cell_angstrom": [10.5, 10.5, 29.0], "elements": "Si Si O O Si O O Si O Si Si Si O O O O Si Si O O O O Si O O O O O Si O Si O O O O O Si O Si O Si O O O O O O O O O Si O Si Si Si Si O Si O O O O O Si Si O O O O O O Si O Hf O Hf O O O O O O O O O Hf O Hf Hf O O O O O O Hf Hf O Hf Hf O O O O O O Hf Hf O Hf Hf Hf O O Hf O Hf O O Hf O Hf O O Hf Hf O Hf O O O O O O Hf O O O O Hf O Hf O O Ge Lu Lu O O O Ge O Lu O O O O Lu Lu O O O O Lu O", "tags": "011000010001101000101101010110100101011010111000000101110001111011010101222121111121211212211212111121122221112122212222222212112221112211221111111111111111111111111", "positions_angstrom": [[4.136, 7.156, 6.338], [7.214, 0.493, 11.277], [6.742, 4.803, 13.096], [8.192, 3.64, 8.656], [0.783, 10.255, 5.989], [3.46, 0.611, 9.022], [5.888, 6.121, 8.556], [3.843, 7.456, 11.982], [10.328, 5.417, 7.934], [1.398, 2.364, 6.483], [1.23, 7.497, 5.909], [3.721, 6.235, 16.546], [8.351, 9.867, 10.83], [1.045, 3.868, 6.059], [4.767, 2.482, 10.279], [9.166, 0.664, 8.855], [3.33, 0.616, 7.414], [4.938, 7.411, 8.953], [4.788, 6.507, 12.897], [4.761, 0.127, 6.875], [4.28, 3.803, 13.318], [4.557, 6.004, 17.92], [5.347, 4.935, 7.534], [3.749, 0.72, 15.305], [4.253, 4.158, 8.443], [5.658, 0.19, 10.777], [7.31, 9.97, 7.09], [0.973, 6.122, 9.977], [9.833, 9.296, 10.378], [4.71, 5.647, 6.218], [8.568, 3.207, 10.205], [0.608, 2.029, 7.864], [0.932, 1.259, 5.354], [0.532, 0.078, 10.13], [3.703, 7.352, 7.896], [2.747, 4.195, 10.639], [5.804, 9.42, 7.159], [5.209, 4.854, 10.983], [8.096, 5.455, 12.44], [8.168, 1.87, 6.709], [0.028, 1.408, 9.263], [9.794, 10.191, 6.586], [7.179, 0.527, 12.897], [7.634, 1.974, 10.722], [2.433, 6.656, 11.923], [0.265, 6.257, 5.465], [1.03, 7.616, 7.538], [5.348, 8.243, 6.091], [2.071, 10.156, 7.008], [5.714, 8.797, 8.662], [7.937, 3.423, 7.082], [10.136, 2.655, 10.208], [8.584, 0.428, 7.333], [4.242, 0.977, 10.444], [4.259, 3.963, 10.043], [1.71, 5.405, 11.208], [6.418, 3.913, 6.905], [10.377, 4.962, 6.372], [2.784, 7.264, 5.481], [4.41, 7.505, 10.458], [8.161, 6.995, 12.026], [8.513, 4.458, 11.203], [8.854, 9.512, 17.235], [0.256, 6.779, 8.703], [5.213, 4.96, 12.63], [9.108, 5.509, 13.737], [2.973, 2.084, 6.785], [9.819, 8.05, 9.303], [0.846, 8.879, 5.138], [0.996, 4.543, 12.332], [8.918, 4.305, 6.127], [7.827, 2.408, 16.314], [3.683, 0.189, 23.798], [10.303, 7.187, 22.334], [6.169, 1.937, 22.034], [0.9, 1.904, 19.658], [6.166, 5.436, 22.041], [2.414, 2.992, 20.095], [2.249, 9.487, 16.617], [0.929, 2.609, 17.759], [10.143, 3.483, 20.098], [5.187, 8.968, 17.894], [0.918, 8.935, 22.042], [10.258, 0.2, 20.118], [0.915, 5.438, 22.047], [1.614, 4.252, 16.716], [7.617, 8.223, 19.071], [2.39, 1.938, 23.426], [7.01, 8.587, 17.047], [8.931, 3.686, 23.803], [8.892, 1.942, 21.838], [2.44, 0.608, 18.934], [0.425, 8.469, 17.996], [3.645, 1.944, 21.842], [4.843, 0.175, 20.184], [10.302, 3.687, 22.331], [0.261, 9.151, 16.009], [8.419, 2.013, 17.776], [9.037, 5.668, 15.747], [9.062, 3.807, 18.455], [6.168, 8.936, 22.039], [1.398, 9.064, 14.224], [2.118, 2.685, 15.282], [3.643, 8.935, 21.845], [3.681, 3.686, 23.8], [8.889, 5.436, 21.846], [2.389, 5.436, 23.431], [3.997, 1.979, 19.576], [5.226, 7.117, 20.242], [9.436, 9.079, 19.213], [2.388, 8.935, 23.429], [1.049, 6.708, 18.677], [8.931, 0.189, 23.793], [8.93, 7.187, 23.804], [7.638, 8.935, 23.427], [10.018, 7.197, 20.059], [10.306, 0.187, 22.326], [6.49, 3.686, 23.852], [3.64, 5.436, 21.844], [7.64, 1.938, 23.423], [3.68, 7.186, 23.799], [5.056, 0.187, 22.328], [6.492, 0.189, 23.852], [1.24, 3.685, 23.858], [4.238, 8.812, 19.556], [7.638, 5.435, 23.429], [4.934, 3.77, 20.132], [2.403, 0.968, 16.855], [1.243, 0.188, 23.852], [1.24, 7.189, 23.862], [6.49, 7.187, 23.855], [10.488, 3.816, 15.395], [10.252, 5.293, 17.526], [3.559, 8.898, 12.636], [5.052, 3.686, 22.327], [8.892, 8.933, 21.844], [2.691, 7.42, 19.562], [2.125, 4.956, 18.717], [0.918, 1.939, 22.039], [5.052, 7.185, 22.328], [8.72, 1.671, 15.046], [3.828, 5.42, 19.656], [7.636, 4.856, 19.091], [0.476, 0.744, 15.999], [0.238, 2.113, 14.912], [3.547, 9.122, 14.929], [7.54, 6.453, 20.241], [6.702, 9.774, 15.401], [7.585, 6.869, 16.295], [9.268, 9.554, 14.295], [7.879, 0.09, 14.439], [0.728, 1.554, 13.291], [4.493, 2.754, 15.463], [4.364, 7.348, 15.628], [10.219, 7.275, 15.4], [2.068, 6.462, 16.765], [3.533, 4.699, 15.955], [9.738, 7.695, 13.306], [1.619, 10.115, 12.427], [3.864, 2.342, 17.56], [6.363, 2.059, 15.877], [8.054, 4.014, 16.405], [0.128, 8.753, 11.685], [2.322, 2.964, 12.743], [3.094, 1.078, 11.617]]}, "structure_after_r2SCAN": {"cell_angstrom": [10.5, 10.5, 29.0], "elements": "Si Si O O Si O O Si O Si Si Si O O O O Si Si O O O O Si O O O O O Si O Si O O O O O Si O Si O Si O O O O O O O O O Si O Si Si Si Si O Si O O O O O Si Si O O O O O O Si O Hf O Hf O O O O O O O O O Hf O Hf Hf O O O O O O Hf Hf O Hf Hf O O O O O O Hf Hf O Hf Hf Hf O O Hf O Hf O O Hf O Hf O O Hf Hf O Hf O O O O O O Hf O O O O Hf O Hf O O Ge Lu Lu O O O Ge O Lu O O O O Lu Lu O O O O Lu O", "tags": "011000010001101000101101010110100101011010111000000101110001111011010101222121111121211212211212111121122221112122212222222212112221112211221111111111111111111111111", "positions_angstrom": [[4.136, 7.156, 6.338], [7.256, 0.437, 11.257], [6.807, 4.776, 13.069], [8.192, 3.64, 8.656], [0.783, 10.255, 5.989], [3.46, 0.611, 9.022], [5.888, 6.121, 8.556], [3.872, 7.371, 11.965], [10.328, 5.417, 7.934], [1.398, 2.364, 6.483], [1.23, 7.497, 5.909], [3.905, 5.963, 16.428], [8.386, 9.817, 10.792], [1.045, 3.868, 6.059], [4.809, 2.447, 10.232], [9.166, 0.664, 8.855], [3.33, 0.616, 7.414], [4.938, 7.411, 8.953], [4.804, 6.405, 12.859], [4.761, 0.127, 6.875], [4.376, 3.674, 13.208], [4.742, 5.701, 17.794], [5.347, 4.935, 7.534], [3.893, 0.483, 15.175], [4.253, 4.158, 8.443], [5.696, 0.16, 10.755], [7.31, 9.97, 7.09], [1.0, 6.106, 9.962], [9.867, 9.259, 10.365], [4.71, 5.647, 6.218], [8.588, 3.162, 10.188], [0.608, 2.029, 7.864], [0.932, 1.259, 5.354], [0.559, 0.037, 10.078], [3.703, 7.352, 7.896], [2.789, 4.173, 10.616], [5.804, 9.42, 7.159], [5.286, 4.812, 10.934], [8.186, 5.386, 12.43], [8.168, 1.87, 6.709], [0.043, 1.379, 9.254], [9.794, 10.191, 6.586], [7.258, 0.415, 12.877], [7.662, 1.93, 10.72], [2.436, 6.613, 11.918], [0.265, 6.257, 5.465], [1.03, 7.616, 7.538], [5.348, 8.243, 6.091], [2.071, 10.156, 7.008], [5.714, 8.797, 8.662], [7.937, 3.423, 7.082], [10.158, 2.624, 10.196], [8.584, 0.428, 7.333], [4.283, 0.95, 10.433], [4.298, 3.93, 10.033], [1.738, 5.354, 11.178], [6.418, 3.913, 6.905], [10.377, 4.962, 6.372], [2.784, 7.264, 5.481], [4.402, 7.449, 10.441], [8.344, 6.923, 12.034], [8.542, 4.412, 11.17], [9.071, 9.27, 17.174], [0.256, 6.779, 8.703], [5.284, 4.876, 12.581], [9.214, 5.318, 13.698], [2.973, 2.084, 6.785], [9.806, 8.019, 9.285], [0.846, 8.879, 5.138], [1.037, 4.49, 12.308], [8.918, 4.305, 6.127], [7.972, 2.174, 16.201], [3.946, -0.138, 23.656], [10.566, 6.86, 22.193], [6.432, 1.61, 21.892], [1.179, 1.625, 19.574], [6.43, 5.11, 21.9], [2.704, 2.731, 19.962], [2.412, 9.258, 16.542], [1.148, 2.33, 17.651], [10.392, 3.177, 19.97], [5.371, 8.672, 17.78], [1.181, 8.608, 21.9], [10.536, -0.101, 19.998], [1.178, 5.111, 21.906], [1.792, 4.005, 16.608], [7.828, 7.948, 18.981], [2.653, 1.611, 23.284], [7.209, 8.339, 16.987], [9.195, 3.359, 23.661], [9.155, 1.616, 21.697], [2.683, 0.348, 18.814], [0.638, 8.193, 17.928], [3.908, 1.617, 21.7], [5.087, -0.148, 20.048], [10.566, 3.36, 22.19], [0.414, 8.913, 15.974], [8.549, 1.742, 17.652], [9.197, 5.437, 15.695], [9.295, 3.492, 18.341], [6.431, 8.609, 21.897], [1.512, 8.811, 14.143], [2.268, 2.469, 15.134], [3.907, 8.608, 21.704], [3.944, 3.36, 23.659], [9.153, 5.109, 21.704], [2.652, 5.109, 23.289], [4.272, 1.673, 19.436], [5.459, 6.783, 20.102], [9.654, 8.791, 19.141], [2.652, 8.608, 23.288], [1.261, 6.423, 18.576], [9.195, -0.137, 23.651], [9.193, 6.86, 23.663], [7.901, 8.608, 23.285], [10.228, 6.883, 19.948], [10.569, -0.14, 22.184], [6.753, 3.359, 23.71], [3.903, 5.109, 21.703], [7.903, 1.611, 23.281], [3.943, 6.859, 23.658], [5.319, -0.139, 22.186], [6.756, -0.138, 23.71], [1.503, 3.358, 23.716], [4.452, 8.483, 19.455], [7.901, 5.109, 23.288], [5.205, 3.451, 19.983], [2.58, 0.741, 16.746], [1.506, -0.139, 23.711], [1.503, 6.862, 23.72], [6.753, 6.86, 23.713], [10.622, 3.573, 15.323], [10.446, 5.019, 17.434], [3.661, 8.827, 12.595], [5.315, 3.36, 22.185], [9.155, 8.606, 21.702], [2.909, 7.088, 19.471], [2.317, 4.664, 18.58], [1.181, 1.612, 21.897], [5.316, 6.858, 22.187], [8.894, 1.444, 14.947], [4.04, 5.075, 19.522], [7.892, 4.564, 18.974], [0.655, 0.501, 15.888], [0.322, 1.872, 14.84], [3.685, 8.875, 14.871], [7.793, 6.152, 20.136], [6.888, 9.519, 15.343], [7.745, 6.614, 16.259], [9.414, 9.342, 14.198], [8.017, -0.136, 14.355], [0.79, 1.4, 13.194], [4.657, 2.505, 15.324], [4.536, 7.089, 15.52], [10.378, 7.05, 15.364], [2.254, 6.206, 16.653], [3.703, 4.444, 15.817], [10.023, 7.485, 13.266], [1.71, 10.01, 12.424], [4.086, 2.082, 17.418], [6.539, 1.79, 15.693], [8.196, 3.77, 16.298], [0.205, 8.708, 11.628], [2.356, 2.89, 12.761], [3.153, 1.036, 11.612]]}, "run_times": ["melt and quench of 2 cells with the learned potential PET-MAD, 64 runs (165 atoms): 2,014 to 6,081 s each on 4 vCPUs (AMD EPYC, Intel Xeon).", "r²SCAN relaxation, 128 runs (165 atoms): 111 to 1,196 s each on 16 vCPUs (AMD EPYC, Intel Xeon).", "HSE06 single point, 4 runs (165 atoms): 721 to 975 s each on 16 vCPUs (AMD EPYC, Intel Xeon)."]}